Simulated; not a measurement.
{"formula": "MgNi2P", "space_group": "Cmcm", "property": "plasma frequency and Fermi velocity", "method": {"name": "r²SCAN", "program": "The DFT code and BoltzTraP2 26.3.1", "known_error": "In our tests on 28 metals, its plasma frequencies missed the measured ones by 13% in the median and were mostly too high, most of all in the magnets Fe and FeSn, at 1.7 and 2.6 times the measured."}, "notes": ["BoltzTraP2 interpolated the bands from 2261 irreducible k-points. The sums over the Fermi surface are at 300 K, without spin–orbit coupling. The plasma frequency is Drude's, unscreened. All electrons are taken to have one mean free path λ, which isn't calculated. Correlations that make electrons heavier are left out."], "caution": "The crystal's structure or ground state is in some doubt; see the notes after the results.", "structure": {"cell": {"a": 3.443, "b": 9.284, "c": 6.407}, "sites": [["Mg", "4c", 0, 0.0439, 0.25], ["Ni", "8f", 0, 0.3461, 0.0556], ["P", "4c", 0, 0.7648, 0.25]], "relaxed_in": "r²SCAN", "starting_structure": "a calculated one from the Alexandria database"}, "values": {"plasma_frequency_eV": 4.44, "rms_fermi_velocity_1e5_m_per_s": 4.37, "resistivity_times_mean_free_path_1e-16_ohm_m2": 12.3, "lowest_plasma_frequency_eV": 4.1, "highest_plasma_frequency_eV": 4.89, "resistivity_times_mean_free_path_along_best_axis_1e-16_ohm_m2": 10.2, "resistivity_times_mean_free_path_along_worst_axis_1e-16_ohm_m2": 13.9}, "ground_state": {"method": "r²SCAN", "program": "dft", "energy_above_hull_meV_per_atom": 37, "magnetic_order": "none"}, "notes_on_the_results": {"notes": ["The plasma frequency is 4.89 eV along a, 4.29 along b and 4.10 along c, with a root mean square of 4.44. On their own k-mesh, these sums have 0.51 states per eV and atom at the Fermi level.", "The resistivity times λ is 10.2 × 10⁻¹⁶ Ω m² along a, 13.5 along c and 13.9 along b, with a harmonic mean of 12.3.", "The remaining notes are on the crystal's structure and ground state.", "The crystal lies 37 meV per atom above another structure of this formula, one from the Materials Project in space group Pnma."]}, "run_times": {"this_property": ["r²SCAN single point with band energies (8 atoms, 480 k-points, bands at 144 k-points): 25 s on 4 vCPUs (Intel Xeon).", "r²SCAN single point with band energies, 7 runs (8 atoms, 480 k-points): from 6 s (bands at 339 k-points) to 16 s (bands at 320 k-points) on 16 vCPUs, summing to 60 s.", "BoltzTraP2, band interpolation and Boltzmann transport, 4 runs (8 atoms, 6 bands): from 5 s (144 irreducible k-points) to 29 s (2,261 irreducible k-points) on 4 vCPUs (AMD EPYC), summing to 50 s.", "Together these used 21 vCPU-minutes."]}}